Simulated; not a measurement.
{"formula": "InSb2Te4", "space_group": "R-3m", "property": "phonon-limited electrical resistivity", "method": {"name": "Harmonic phonons and their coupling to the electrons by linear response in r²SCAN, without spin–orbit coupling, and then the Boltzmann equation, whose result our own script scales to the converged plasma energy", "program": "dft", "known_error": "In our tests it gave 0.35 to 1.6 times the measured resistivities of 37 compounds, and typically 0.85 times."}, "notes": ["The mesh of phonons stands for a supercell 23 Å wide. The electrons' smearing of 0.4 eV, with which the phonons were calculated, can hide a weak charge-density wave. For the sums over the Fermi surface, the phonons and their coupling were interpolated onto a much denser mesh.", "The resistivity that is given without an axis is the inverse of the conductivity's mean over directions, the mean free path is a mean too, and the plasma energy a root mean square.", "In our tests on 20 superconductors, λ in r²SCAN was typically 1.5 times the value inferred from experiment."], "caution": "Some of these results are doubtful; see the notes after them.", "values": {"resistivity_300K_microohm_cm": 260, "resistivity_by_axis_300K_microohm_cm": {"a": 230, "c": 390}, "resistivity_rise_300K_percent_per_K": 0.34, "resistivity_77K_microohm_cm": 62, "resistivity_of_8nm_wire_along_best_of_three_axes_300K_microohm_cm": 260, "current_weighted_mean_free_path_300K_nm": 1.4, "drude_lifetime_300K_fs": 2.9, "electronic_thermal_conductivity_by_wiedemann_franz_300K_W_per_m_K": 2.8, "plasma_energy_eV": 2.5, "plasma_energy_by_axis_eV": {"a": 2.8, "c": 2.0}, "root_mean_square_fermi_speed_1e6_m_per_s": 0.44, "states_of_both_spins_at_fermi_level_per_eV_per_atom": 0.42, "electron_phonon_coupling_lambda": 1.33, "transport_electron_phonon_coupling": 1.38, "phonon_energy_below_which_half_of_the_transport_coupling_lies_meV": 6.4, "phonon_energy_below_which_half_of_the_resistivity_at_77K_lies_meV": 6.3}, "structure": {"cell": {"a": 4.291, "c": 41.81}, "sites": [["In", "3a", 0, 0, 0], ["Sb", "6c", 0, 0, 0.4243], ["Te", "6c", 0, 0, 0.1317], ["Te", "6c", 0, 0, 0.2898]], "relaxed_in": "r²SCAN+rVV10", "starting_structure": "a calculated one from the Alexandria database"}, "ground_state": {"method": "r²SCAN+rVV10", "program": "dft", "energy_above_hull_meV_per_atom": 37, "magnetic_order": "none"}, "notes_on_the_results": {"notes": ["A separate calculation in PBEsol, with spin–orbit coupling, gave 72 μΩ cm at 300 K, so either value may be well off.", "The values aren't for the structure given, but for the one to which it relaxes again in r²SCAN without dispersion forces, where its volume is 3.5% larger and its atoms move by up to 0.11 Å.", "In μΩ cm, the resistivity is 1207 times the transport coupling, λ_tr, over the square of the plasma energy in eV, times 0.99 for how fully 300 K excites the phonons, and times 1.03 for the rest: the current favours the states that scatter least, and the bands change within kT of the Fermi level. The rise with temperature and the value at 77 K are by Ziman's formula, which at 77 K lay 10 to 80% above the full Boltzmann equation in our tests.", "The mean free path is so short that a real crystal's resistivity would begin to saturate, below the value given. The wire is a square one along a, the best of three directions at right angles, whose walls scatter every electron diffusely. Wires in other directions may differ: in our two tests on cubic metals, they gave up to 7% more in NiAl, and about twice as much in ReO₃.", "The mean free path isn't scaled to the converged plasma energy, and its convergence with the mesh for the Fermi surface wasn't checked. With an eighth of the points on the mesh for the Fermi surface, the resistivity comes out within 1%, and the wire's differs by under 1%. The full mesh's density of states is within 3% of the converged one. There were 2 runs, in which the phonons' mesh, the k-points and the Fermi surface's mesh stood for supercells of the following widths. At 17, 35 and 104 Å, the softest phonons depended much on their interpolation, and λ was 1.32. The run at 23, 45 and 135 Å gave this result. Since another run had very soft or imaginary phonons, the crystal may be nearly unstable, and the result is rougher than usual. At q = (0, 0, 1.5) and q = (0.5, 0, 0.5) in the reciprocal axes of the cell that is given, where a distortion would double the primitive cell, the phonons are merely interpolated, so an instability there could be missed.", "Its λ is over 1.3, and one so large is often overstated. In our test, three compounds with one got about two to four times the λ that measurements give. The resistivity rises with λ."]}, "run_times": {"this_property": ["r²SCAN single point (7 atoms, 49 k-points): 5 s on 4 vCPUs (Intel Xeon).", "r²SCAN relaxation (7 atoms, 196 k-points, 6 steps): 20 s on 4 vCPUs (Intel Xeon).", "r²SCAN relaxation (7 atoms, 432 k-points, 5 steps): 14 s on 16 vCPUs (Intel Xeon).", "r²SCAN DFPT electron–phonon coupling with its ground state, Boltzmann resistivity and Eliashberg equations, 2 runs (7 atoms): 14 min (128 k-points, 16-point q-mesh, 3,456-point fine k- and q-mesh) and 25 min (392 k-points, 49-point q-mesh, 10,584-point fine k- and q-mesh) on 60 vCPUs (AMD EPYC).", "Together these used 39 vCPU-hours."]}}